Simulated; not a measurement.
{"formula": "Li6FeH8", "space_group": "Fm-3m", "property": "spin–orbit splittings at the band edges", "method": {"name": "r²SCAN with spin–orbit coupling", "program": "dft", "known_error": "In our tests on 11 semiconductors with no atom heavier than tellurium, r²SCAN's split-off energies were typically 5% under the measured ones (in Carrier and Wei, arXiv:cond-mat/0403409), while its gaps are usually too narrow, and its spin splittings have had only one test against measurement (Sakano et al., arXiv:1205.3005)."}, "notes": ["The bands, and so the gap, were made self-consistent with spin–orbit coupling, with no atom moved.", "The crystal has an inversion, which with time reversal keeps every level twofold, so no band's spins are split.", "The remaining notes are on the crystal's structure and ground state.", "The gap in r²SCAN is typically 20 to 30% too narrow, by our tests."], "values": {"r²SCAN_gap_without_the_coupling_eV": 1.26, "r²SCAN_gap_with_the_coupling_eV": 1.26, "valence_top_at": "X", "conduction_bottom_at": "X", "valence_spin_splitting_meV": 0, "valence_spin_splitting_coefficient_α_eV_Å": 0, "conduction_spin_splitting_meV": 0, "conduction_spin_splitting_coefficient_α_eV_Å": 0}, "structure": {"cell": {"a": 7.796}, "sites": [["Li", "24d", 0, 0.25, 0.25], ["Fe", "4a", 0, 0, 0], ["H", "8c", 0.25, 0.25, 0.25], ["H", "24e", 0.2099, 0, 0]], "relaxed_in": "r²SCAN", "starting_structure": "a calculated one, made by putting other elements into a structure from the Materials Project or the Crystallography Open Database and relaxing it with the learned potential PET-OMat"}, "ground_state": {"method": "r²SCAN", "program": "dft", "energy_above_hull_meV_per_atom": 21, "magnetic_order": "none"}, "notes_on_the_results": {"notes": ["Without the coupling, neither edge is a threefold level that lies clear of the other bands, so no split-off energy is given."]}, "run_times": {"this_property": ["r²SCAN+SOC single point with band energies (15 atoms, 4×4×4 k-mesh, with a search for the band edges over many further k-points): 3 s on 16 vCPUs (AMD EPYC)."]}}